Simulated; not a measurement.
{"formula": "Gd2MnSbO7", "space_group": "Imma", "property": "Mössbauer parameters", "of": {"nucleus": "121Sb"}, "method": {"name": "r²SCAN", "program": "dft", "known_error": "In our tests its isomer shifts missed 16 measured ones by 0.5 mm/s on average, and its quadrupole couplings missed 83 measured ones of various elements, three of them Sb's, by 10% in the median."}, "notes": ["The parameters are for atoms at rest. Velocities are for the γ ray of 37.13 keV. They are calculated without the U, on the structure and in the magnetic order that r²SCAN+U gave. The coupling is eQVzz, for the ground level's tabulated quadrupole moment Q of −543 mb (Stone, IAEA, INDC(NDS)-0833, 2021).", "The hyperfine field rests on the calculated magnetic order, leaves out its orbital and dipolar parts, and isn't given as a value. At Sb in Pd₂MnSb it was 15% too large (Phys. Rev. C 13, OSTI 7362589).", "The isomer shift is against InSb, from the density at the nucleus by a straight line that is fitted to the measured shifts of 16 sites. In our tests that line put InSb itself at +0.47 mm/s, and not at zero. How well it ranks similar crystals hasn't been tested.", "Spin–orbit coupling is left out, which can move the gradients at and beside Gd and Sb. In our tests it moved some heavy elements' by next to nothing, and Bi's in Bi₂Se₃ by over half.", "The gradients are those of the magnetic state, whose order, uneven filling of the orbitals or slight distortion can give a site a gradient or an asymmetry that the structure's symmetry forbids.", "The remaining notes are on the crystal's structure and ground state.", "In our tests on oxides, the gap in r²SCAN with a U missed measured ones by 0.5 eV on average, and was about as often too wide as too narrow.", "r²SCAN+U can choose the wrong magnetic order, or give one to a crystal that really has none."], "caution": "Some of these results are doubtful; see the notes after them.", "values": {"sites": {"Sb": {"isomer_shift_mm_per_s": 7.76, "quadrupole_coupling_mm_per_s": -6.54, "Vzz_1e21_V_per_m2": 14.9, "asymmetry": 0.34, "Vzz_axis": "along b", "contact_hyperfine_field_T": null}}}, "structure": {"cell": {"a": 7.121, "b": 7.457, "c": 10.346}, "sites": [["Gd", "4a", 0, 0, 0], ["Gd", "4c", 0.25, 0.25, 0.25], ["Mn", "4d", 0.25, 0.25, 0.75], ["Sb", "4b", 0, 0, 0.5], ["O", "4e", 0, 0.25, 0.1225], ["O", "4e", 0, 0.25, 0.4254], ["O", "4e", 0, 0.25, 0.8278], ["O", "16j", 0.2047, 0.0342, 0.6252]], "relaxed_in": "r²SCAN+U (U = 1.7 eV on Mn)", "starting_structure": "a calculated one from the Materials Project"}, "ground_state": {"method": "r²SCAN+U", "program": "dft", "energy_above_hull_meV_per_atom": 9, "magnetic_order": "ferrimagnetic", "kind_of_order_is_decided_in_this_method": false}, "notes_on_the_results": {"notes": ["At Sb the calculation gives a contact hyperfine field of +23.0 T, counted as positive along the crystal's net spin moment.", "By Löwdin's projections, Sb's valence shell holds 0.99 s and 1.78 p electrons, of which the p orbital along the axis of Vzz holds 0.58 electrons, and the two across it 0.60 each on average. These counts move charge from anions to cations, so they compare only between sites with like neighbours, and to about 0.03 electron. In our tests an imbalance of under 0.2 electron followed the gradient poorly. In a few test crystals an s electron was worth about −19 mm/s of shift, and a p electron +1.", "By the DFT code in r²SCAN the crystal is a metal, with moments of up to 6.85 μB, so these values are of another state than the DFT code's in r²SCAN+U.", "The remaining notes are on the crystal's structure and ground state.", "The magnetic order is undecided, since the lowest states are too close to rank with confidence.", "The electrons with a U may settle in several states, and this is the lowest that a search found in this cell."]}, "run_times": {"this_property": ["r²SCAN single point, 3 runs (22 atoms, spin-polarised): from 67 s (45 k-points) to 3.5 min (7×7×7 k-mesh) on 16 vCPUs (Intel Xeon), summing to 7.2 min.", "r²SCAN single point with electric field gradients, 2 runs (22 atoms, spin-polarised): 2.4 min (7×7×7 k-mesh) and 6.0 min (9×9×9 k-mesh) on 16 vCPUs (Intel Xeon).", "Together these used 4.2 vCPU-hours."]}}